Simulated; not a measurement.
{"material": "Pnma PdGe(101) on Fm-3m InTe(100)", "family": "joints between two conductors", "design": {"substrate": "InTe", "film": "PdGe", "fit": 1}, "method": "One abrupt interface between two stoichiometric slabs in vacuum, at 0 K, with the film strained to the substrate. Indices are on the axes of each space group's standard setting. Each crystal was relaxed beforehand in r²SCAN+rVV10 in VASP. The learned potential PET-MAD ranked its faces and endings, and with D3 chose the arrangement, and but for magnetic metals and some other magnets set the film's thinning and inner displacements and each slab's far face, which DFT holds as they are. r²SCAN+rVV10 in our DFT code (PAW, 480 eV, dipole correction) relaxed up to 6 Å on each side of the interface, and the same atoms of each slab alone, for up to three pairs of endings. The values are those of the pair with the highest work of separation less the cost of its two cuts, which is the potential's less what the bare slabs gain in DFT.", "check_against_measurements": {"summary": "The works were compared with published values for 30 pairs. The 6 pairs of solid elements, whose values rest on estimated surface energies, were 0.27 J/m² off (root mean square), but the 24 of a metal on a carbide, nitride or boride, mostly measured as liquid drops and then raised by 28% (the median by which the solid metals' calculated surface energies exceed their liquids' measured surface tensions), were 1.3 J/m² too high on average, and their differences hardly beat predicting none (1.15 against 1.26 J/m²). The work functions of 41 faces, nearly all of elements, were 0.31 eV off, and 0.11 eV too low on average. Works between other compounds, and the distance, are unchecked. About a fifth of the library was added after this comparison: most of its magnets, ordered alloys and semimetals, every crystal of over 24 atoms, and those with Pr, Nd or a noble gas.", "properties": {"work of separation": {"bar": "missed, with an error in a change of 1.18 J/m², against a bar of 0.45 and 1.44 for predicting no change", "least_change_taken_as_resolved": "1.45 J/m²"}, "contact potential": {"bar": "missed, with an error in a change of 0.41 eV, against a bar of 0.30 and 0.82 for predicting no change", "least_change_taken_as_resolved": "0.45 eV"}}}, "warnings": ["Nothing tests how far the two crystals would react in time, or whether this interface could be grown. Other faces, endings or oxygen contents can give very different values."], "substrate": {"formula": "InTe", "space_group": "Fm-3m", "lattice_lengths_A": [6.197, 6.197, 6.197], "face": "(100)", "cells_in_the_ending": 1, "outer_planes_before_relaxing": "InTe, InTe at 3.1 Å", "on_the_relaxed_bare_face": "each element's outermost atom lies at a depth of 0.0 Å for Te and 0.3 Å for In", "bare_work_function_eV": 4.46}, "film": {"formula": "PdGe", "space_group": "Pnma", "lattice_lengths_A": [5.766, 3.518, 6.301], "face": "(101)", "cells_in_the_ending": 1, "outer_planes_before_relaxing": "Pd₂Ge, Ge at 0.9 Å, Ge at 1.8 Å, Pd₂Ge at 2.6 Å", "on_the_relaxed_bare_face": "each element's outermost atom lies at a depth of 0.0 Å for Ge and 0.0 Å for Pd", "note": "The lattice lengths are the unstrained crystal's, and the bare levels the strained film's.", "bare_work_function_eV": 4.7}, "fit": "5 cells of PdGe(101) on 8 of InTe(100), with [10-1] along [011], in 153.6 Å² and 184 atoms; the film is strained by +2.6% and −0.4% in the plane and −0.4% along its normal", "values": {"work_of_separation_J_per_m2": 1.2, "shortest_distance_across_A": 2.75, "contact_potential_eV": 0.24}, "standard_errors": {}, "definitions": {"work_of_separation_J_per_m2": "The energy to part the interface into two relaxed slabs, with the film still strained.", "shortest_distance_across_A": "The shortest distance between an atom of the substrate and one of the film.", "contact_potential_eV": "The film's work function less the substrate's, on the bare faces that join."}, "search": ["the learned potential PET-MAD, with D3's dispersion, relaxed 32 placings of 2 pairs of endings, and has a work of separation of 1.20 J/m² for this one", "InTe ends, before relaxing and in one cell of its face, in InTe, InTe at 3.1 Å", "PdGe ends, before relaxing and in one cell of its face, in Pd₂Ge, Ge at 0.9 Å, Ge at 1.8 Å, Pd₂Ge at 2.6 Å"], "other_endings": ["in the same DFT with PdGe ending in Ge, Pd₂Ge at 0.8 Å, Pd₂Ge at 2.5 Å, which ranks 0.20 J/m² behind: contact potential +0.38 eV and work of separation 0.97 J/m², with a bare work function of 4.85 eV for PdGe and Pd–In nearest across (its joined cell's furthest atom, of In, moved 1.34 Å; less sure, for a rearranged joined cell)"], "bonding": "shortest distance across 2.75 Å (Pd–Te, the film's atom first); contacts within 1.17 times their covalent radii and 0.7 Å of both atoms' shortest: Pd–Te 5.9 per nm² at 2.75–2.98 Å, Pd–In 5.9 per nm² at 2.78–3.26 Å, Ge–In 3.3 per nm² at 2.84–3.05 Å", "structure": {"cell_A": [[8.765, 0.0, 0.0], [0.0, 17.529, 0.0], [0.0, 0.0, 35.84]], "symbols": "In Te In Te In Te In Te In Te In Te In Te In Te In Te In Te In Te In Te In Te In Te In Te In Te In Te In Te In Te In Te In Te In Te In Te In Te In Te In Te In Te In Te In Te In Te In Te In Te Pd Pd Ge Ge Ge Ge Pd Pd Pd Pd Ge Ge Ge Ge Pd Pd Pd Pd Ge Ge Ge Ge Pd Pd Pd Pd Ge Ge Ge Ge Pd Pd Pd Pd Ge Ge Ge Ge Pd Pd Pd Pd Ge Ge Ge Ge Pd Pd Pd Pd Ge Ge Ge Ge Pd Pd Pd Pd Ge Ge Ge Ge Pd Pd Pd Pd Ge Ge Ge Ge Pd Pd Pd Pd Ge Ge Ge Ge Pd Pd Pd Pd Ge Ge Ge Ge Pd Pd Pd Pd Ge Ge Ge Ge Pd Pd Pd Pd Ge Ge Ge Ge Pd Pd Pd Pd Ge Ge Ge Ge Pd Pd Pd Pd Ge Ge Ge Ge Pd Pd", "substrate_atoms": 64, "positions_from_the_learned_potential_A": [[2.19, 2.18, 6.82], [8.76, 17.52, 6.53], [0.0, 17.52, 9.64], [2.19, 2.19, 9.83], [2.18, 2.19, 12.88], [8.74, 0.03, 12.8], [0.03, 0.06, 15.82], [2.2, 2.16, 15.89], [2.19, 6.56, 6.82], [8.76, 4.38, 6.53], [0.0, 4.38, 9.64], [2.19, 6.57, 9.83], [2.2, 6.56, 12.91], [8.76, 4.38, 12.84], [8.73, 4.36, 15.89], [2.2, 6.47, 15.92], [2.19, 10.95, 6.82], [8.76, 8.76, 6.53], [0.0, 8.76, 9.64], [2.19, 10.95, 9.83], [2.2, 10.98, 12.9], [0.03, 8.77, 12.87], [0.06, 8.82, 15.92], [2.24, 11.1, 15.91], [2.19, 15.33, 6.82], [8.76, 13.14, 6.53], [0.0, 13.14, 9.64], [2.19, 15.33, 9.83], [2.15, 15.34, 12.88], [8.74, 13.14, 12.82], [8.74, 13.13, 15.86], [2.15, 15.38, 15.9], [6.57, 2.18, 6.82], [4.38, 17.52, 6.53], [4.38, 17.52, 9.64], [6.57, 2.19, 9.83], [6.52, 2.22, 12.93], [4.36, 0.01, 12.89], [4.26, 0.01, 15.96], [6.5, 2.1, 15.96], [6.57, 6.56, 6.82], [4.38, 4.38, 6.53], [4.38, 4.38, 9.64], [6.57, 6.57, 9.83], [6.52, 6.6, 12.85], [4.39, 4.38, 12.94], [4.42, 4.45, 16.17], [6.69, 6.59, 15.83], [6.57, 10.95, 6.82], [4.38, 8.76, 6.53], [4.38, 8.76, 9.64], [6.57, 10.95, 9.83], [6.51, 10.9, 12.89], [4.36, 8.76, 12.98], [4.35, 8.7, 16.44], [6.57, 11.02, 15.89], [6.57, 15.33, 6.82], [4.38, 13.14, 6.53], [4.38, 13.14, 9.64], [6.57, 15.33, 9.83], [6.54, 15.34, 12.98], [4.38, 13.17, 12.91], [4.35, 13.19, 16.01], [6.45, 15.44, 16.14], [2.04, 12.06, 29.21], [6.46, 10.31, 29.19], [8.29, 12.06, 29.31], [4.58, 12.06, 28.75], [2.46, 10.31, 27.61], [7.51, 10.31, 27.0], [0.54, 12.06, 26.76], [4.92, 10.31, 26.75], [6.79, 12.06, 25.18], [2.38, 10.31, 25.13], [4.26, 12.06, 25.0], [0.58, 12.06, 24.33], [7.16, 10.31, 23.4], [3.49, 10.34, 22.76], [5.35, 12.08, 22.57], [0.95, 10.33, 22.55], [2.82, 12.06, 20.96], [7.15, 10.36, 20.96], [0.28, 12.08, 20.72], [5.32, 12.06, 20.05], [3.15, 10.25, 19.08], [8.26, 10.26, 18.6], [1.33, 11.99, 18.44], [5.7, 10.2, 18.42], [2.04, 15.57, 29.21], [6.46, 13.82, 29.19], [8.29, 15.57, 29.31], [4.58, 15.57, 28.75], [2.46, 13.82, 27.61], [7.51, 13.81, 27.0], [0.54, 15.56, 26.76], [4.92, 13.82, 26.75], [6.79, 15.57, 25.18], [2.38, 13.81, 25.13], [4.26, 15.57, 25.0], [0.58, 15.56, 24.33], [7.16, 13.82, 23.4], [3.48, 13.81, 22.74], [5.35, 15.56, 22.6], [0.95, 13.8, 22.54], [2.85, 15.56, 20.97], [7.16, 13.81, 20.94], [0.27, 15.57, 20.78], [5.32, 15.56, 20.13], [3.15, 13.78, 19.02], [8.28, 13.82, 18.56], [1.34, 15.58, 18.53], [5.69, 13.85, 18.39], [2.04, 1.55, 29.21], [6.46, 17.32, 29.19], [8.29, 1.55, 29.31], [4.58, 1.54, 28.75], [2.46, 17.32, 27.61], [7.51, 17.32, 27.0], [0.54, 1.54, 26.76], [4.92, 17.32, 26.75], [6.79, 1.55, 25.18], [2.38, 17.32, 25.13], [4.26, 1.54, 25.0], [0.58, 1.54, 24.33], [7.16, 17.32, 23.4], [3.49, 17.33, 22.73], [5.35, 1.55, 22.57], [0.96, 17.33, 22.54], [2.84, 1.58, 20.95], [7.15, 17.32, 20.94], [0.28, 1.54, 20.74], [5.33, 1.54, 20.06], [3.17, 17.33, 19.04], [8.25, 17.3, 18.58], [1.33, 1.52, 18.47], [5.69, 17.27, 18.4], [2.04, 5.05, 29.21], [6.46, 3.3, 29.19], [8.29, 5.05, 29.31], [4.58, 5.05, 28.75], [2.46, 3.3, 27.61], [7.51, 3.3, 27.0], [0.54, 5.05, 26.76], [4.92, 3.3, 26.75], [6.79, 5.05, 25.18], [2.38, 3.3, 25.13], [4.26, 5.05, 25.0], [0.58, 5.05, 24.33], [7.16, 3.3, 23.4], [3.49, 3.28, 22.75], [5.34, 5.02, 22.58], [0.95, 3.29, 22.54], [2.8, 5.02, 20.98], [7.16, 3.28, 20.93], [0.26, 5.03, 20.73], [5.33, 5.04, 20.09], [3.12, 3.36, 19.0], [8.3, 3.34, 18.56], [1.3, 5.27, 18.43], [5.7, 3.33, 18.39], [2.04, 8.56, 29.21], [6.46, 6.8, 29.19], [8.29, 8.56, 29.31], [4.58, 8.56, 28.75], [2.46, 6.8, 27.61], [7.51, 6.8, 27.0], [0.54, 8.55, 26.76], [4.92, 6.81, 26.75], [6.79, 8.56, 25.18], [2.38, 6.8, 25.13], [4.26, 8.55, 25.0], [0.58, 8.55, 24.33], [7.16, 6.8, 23.4], [3.48, 6.79, 22.75], [5.35, 8.56, 22.63], [0.95, 6.78, 22.55], [2.78, 8.58, 21.03], [7.12, 6.77, 20.98], [0.23, 8.56, 20.82], [5.33, 8.57, 20.18], [3.2, 6.83, 19.19], [8.16, 6.84, 18.64], [1.27, 8.44, 18.51], [5.66, 6.89, 18.42]], "relaxed_positions_A": [[2.19, 2.18, 6.82], [8.76, 17.52, 6.53], [0.0, 17.52, 9.64], [2.19, 2.19, 9.83], [2.19, 2.19, 13.0], [8.76, 0.01, 12.88], [0.02, 0.04, 15.94], [2.2, 2.15, 16.04], [2.19, 6.56, 6.82], [8.76, 4.38, 6.53], [0.0, 4.38, 9.64], [2.19, 6.57, 9.83], [2.24, 6.54, 12.99], [8.79, 4.38, 12.9], [8.68, 4.44, 15.97], [2.25, 6.4, 15.99], [2.19, 10.95, 6.82], [8.76, 8.76, 6.53], [0.0, 8.76, 9.64], [2.19, 10.95, 9.83], [2.22, 10.97, 13.02], [0.06, 8.74, 12.97], [0.04, 8.75, 16.06], [2.25, 11.09, 16.05], [2.19, 15.33, 6.82], [8.76, 13.14, 6.53], [0.0, 13.14, 9.64], [2.19, 15.33, 9.83], [2.16, 15.32, 13.01], [8.77, 13.13, 12.89], [8.68, 13.05, 15.98], [2.16, 15.37, 16.05], [6.57, 2.18, 6.82], [4.38, 17.52, 6.53], [4.38, 17.52, 9.64], [6.57, 2.19, 9.83], [6.55, 2.21, 13.03], [4.37, 0.0, 13.02], [4.23, -0.0, 16.15], [6.6, 2.23, 16.13], [6.57, 6.56, 6.82], [4.38, 4.38, 6.53], [4.38, 4.38, 9.64], [6.57, 6.57, 9.83], [6.52, 6.6, 12.98], [4.38, 4.34, 12.93], [4.39, 4.4, 16.38], [6.61, 6.62, 15.99], [6.57, 10.95, 6.82], [4.38, 8.76, 6.53], [4.38, 8.76, 9.64], [6.57, 10.95, 9.83], [6.54, 10.9, 13.01], [4.35, 8.75, 12.86], [4.08, 8.66, 17.04], [6.59, 10.85, 16.05], [6.57, 15.33, 6.82], [4.38, 13.14, 6.53], [4.38, 13.14, 9.64], [6.57, 15.33, 9.83], [6.56, 15.33, 13.09], [4.39, 13.17, 13.0], [4.34, 13.17, 16.2], [6.47, 15.43, 16.36], [2.03, 12.08, 29.39], [6.44, 10.33, 29.37], [8.28, 12.08, 29.49], [4.56, 12.08, 28.93], [2.44, 10.33, 27.8], [7.49, 10.32, 27.18], [0.53, 12.08, 26.95], [4.91, 10.33, 26.94], [6.78, 12.08, 25.36], [2.37, 10.32, 25.31], [4.25, 12.08, 25.19], [0.57, 12.07, 24.52], [7.14, 10.33, 23.58], [3.47, 10.33, 22.95], [5.34, 12.09, 22.76], [0.94, 10.33, 22.72], [2.79, 12.08, 21.15], [7.15, 10.35, 21.15], [0.26, 12.11, 20.92], [5.3, 12.1, 20.28], [3.16, 10.3, 19.31], [8.24, 10.33, 18.79], [1.35, 12.0, 18.59], [5.74, 10.28, 18.64], [2.03, 15.59, 29.39], [6.44, 13.83, 29.37], [8.28, 15.59, 29.49], [4.56, 15.58, 28.93], [2.44, 13.83, 27.8], [7.49, 13.83, 27.18], [0.53, 15.58, 26.95], [4.91, 13.83, 26.94], [6.78, 15.59, 25.36], [2.37, 13.83, 25.31], [4.25, 15.58, 25.19], [0.57, 15.58, 24.52], [7.14, 13.83, 23.58], [3.48, 13.84, 22.93], [5.35, 15.59, 22.77], [0.95, 13.83, 22.73], [2.81, 15.57, 21.14], [7.16, 13.85, 21.12], [0.27, 15.59, 20.94], [5.3, 15.58, 20.31], [3.16, 13.8, 19.22], [8.27, 13.82, 18.72], [1.36, 15.56, 18.68], [5.68, 13.84, 18.57], [2.03, 1.56, 29.39], [6.44, 17.34, 29.37], [8.28, 1.56, 29.49], [4.56, 1.56, 28.93], [2.44, 17.34, 27.8], [7.49, 17.34, 27.18], [0.53, 1.56, 26.95], [4.91, 17.34, 26.94], [6.78, 1.56, 25.36], [2.37, 17.34, 25.31], [4.25, 1.56, 25.19], [0.57, 1.56, 24.52], [7.14, 17.34, 23.58], [3.47, 17.34, 22.91], [5.35, 1.55, 22.75], [0.95, 17.34, 22.73], [2.81, 1.6, 21.11], [7.16, 17.33, 21.11], [0.27, 1.54, 20.92], [5.31, 1.53, 20.26], [3.16, 17.34, 19.23], [8.27, 17.33, 18.73], [1.36, 1.59, 18.63], [5.68, 17.28, 18.55], [2.03, 5.07, 29.39], [6.44, 3.32, 29.37], [8.28, 5.07, 29.49], [4.56, 5.07, 28.93], [2.44, 3.32, 27.8], [7.49, 3.31, 27.18], [0.53, 5.06, 26.95], [4.91, 3.32, 26.94], [6.78, 5.07, 25.36], [2.37, 3.31, 25.31], [4.25, 5.07, 25.19], [0.57, 5.06, 24.52], [7.14, 3.31, 23.58], [3.48, 3.3, 22.93], [5.35, 5.06, 22.77], [0.95, 3.31, 22.71], [2.78, 5.06, 21.12], [7.17, 3.29, 21.12], [0.26, 5.05, 20.91], [5.3, 5.06, 20.3], [3.16, 3.37, 19.19], [8.27, 3.33, 18.75], [1.28, 5.19, 18.51], [5.72, 3.34, 18.59], [2.03, 8.57, 29.39], [6.44, 6.82, 29.37], [8.28, 8.57, 29.49], [4.56, 8.57, 28.93], [2.44, 6.82, 27.8], [7.49, 6.82, 27.18], [0.53, 8.57, 26.95], [4.91, 6.82, 26.94], [6.78, 8.58, 25.36], [2.37, 6.82, 25.31], [4.25, 8.57, 25.19], [0.57, 8.57, 24.52], [7.14, 6.82, 23.58], [3.47, 6.81, 22.94], [5.35, 8.57, 22.81], [0.94, 6.8, 22.71], [2.77, 8.57, 21.18], [7.13, 6.8, 21.15], [0.23, 8.57, 20.99], [5.32, 8.58, 20.37], [3.16, 6.84, 19.31], [8.2, 6.85, 18.8], [1.25, 8.56, 18.64], [5.71, 6.86, 18.63]], "largest_force_eV_per_A": 0.032}, "run_times": ["structure search with the learned potential PET-MAD and D3 (184 atoms): 229 s on 16 vCPUs (Intel Xeon).", "r²SCAN+rVV10 relaxation of a slab in our DFT code, 5 runs (64 to 184 atoms): 80 to 1,420 s each on 16 vCPUs (AMD EPYC).", "r²SCAN+rVV10 single point of a slab in our DFT code, 2 runs (184 atoms): 196 to 219 s each on 60 vCPUs (AMD EPYC).", "r²SCAN+rVV10 single point of a slab in our DFT code, 3 runs (64 to 120 atoms): 45 to 217 s each on 16 vCPUs (AMD EPYC, Intel Xeon)."]}